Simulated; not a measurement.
{"material": "amorphous SiO₂/largely crystalline HfO₂ with an oxide layer of 75% Ta and 25% Dy", "family": "dipole layers between amorphous silica and largely crystalline hafnia", "design": {"dopant": "Dy", "codopant": "Ta", "share": 75}, "added_cations_1e14_per_cm2": {"Dy": 1.81, "Ta": 5.44}, "method": "Learned potentials made this structure. NEP89 quenched the two films, and PET-MAD relaxed them, and then, with every mass set to 25 u, melted the middle of the stack at 5000 K, held it at 3200 K for 4.5 ps, cooled it to 1400 K in 9 ps and then to 100 K, and relaxed it. r²SCAN in our DFT code at 500 eV (PAW, Γ point, dipole correction) then relaxed it for up to 12 steps, towards 0.12 eV/Å. Atoms tagged 0 stayed where the potentials put them, and those tagged 2 moved as one body. The undoped stacks' and crystalline oxides' values were calculated beforehand in our DFT code, with the same PAW files. A threshold shift is the vacuum step of a blank, which is the same stack with a layer of HfO₂, less this stack's. The learned potential is poor for open 4f shells, so it melted Y in place of Dy, and only the DFT relaxation tells the two apart. There Dy is trivalent, with its 4f electrons held in the core, so their levels are left out of the gap.", "check_against_measurements": "This method missed its check: for six elements, differences between mean shifts were 0.32 V off, where 0.25 was allowed and predicting no change gives 0.44. That supports a large change's direction, and not its size. The other quantities are unchecked. Measured with Dy alone, in other stacks: about −0.25 V from a 1 nm cap, of which an unknown share reached the interface (Van Elshocht et al., Journal of Vacuum Science and Technology B 27, 209, 2009).", "limits": "There is no silicon channel, gate metal or fixed charge, and the layer was put at the interface by hand. The potentials have no explicit long-range electrostatics. PET-MAD's energies favour large dipoles more than r²SCAN's do, so it probably exaggerates differences between layers. The slab's free faces can set its gap. The melt's height is fixed by an assumed volume for each oxide, which the added thickness mostly repeats.", "note": "This is one small glass. Its step scatters from glass to glass by 0.6 to 1.2 V, depending on the layer, so only the mean of many is a prediction. A state's shares are as our DFT code divides it among the atoms, and another division would give other shares.", "caution": "Some of these results are doubtful; see the notes after them.", "zero_of_the_shifts": "The blank only adds HfO₂ to HfO₂, which should shift nothing, yet its vacuum step lies 0.26 ± 0.05 V from that of the stack with no layer, for an unknown cause. So the zero of these shifts is unsure by about that much, and those from the blank were mostly more negative than the measured ones. This layer's mean shift is negative from the blank and positive from the stack with no layer, so the calculation doesn't show which way it moves a threshold.", "threshold_shift_of_all_cells_V": {"mean": -0.129, "standard_error": 0.079, "cells": 127, "mean_from_the_stack_with_no_layer": 0.136}, "r2SCAN": {"vacuum_step_hafnia_less_silica_eV": -0.462, "slab_gap_eV": 3.327, "highest_filled_state_shares": {"O": 0.96, "Si": 0.0, "Hf": 0.04, "Ta": 0.0, "Dy": 0.0}, "lowest_empty_state_shares": {"O": 0.33, "Si": 0.0, "Hf": 0.05, "Ta": 0.59, "Dy": 0.02}, "threshold_shift_V": -1.378, "largest_force_left_eV_per_angstrom": 0.083, "dopants": {"Dy": {"effective_coordination_number": 4.9, "oxygen_bond_angstrom": 2.264, "share_of_its_oxygens_on_Si": 0.2, "share_of_its_oxygens_on_Hf": 0.7}, "Ta": {"effective_coordination_number": 5.62, "oxygen_bond_angstrom": 1.973, "share_of_its_oxygens_on_Si": 0.11, "share_of_its_oxygens_on_Hf": 0.67}}, "Si_O_Si_bridges": 46, "oxygens_on_one_Si": 5, "O_O_bonds": 0}, "structure_from_the_learned_potentials": {"cell_angstrom": [10.5, 10.5, 30.0], "elements": "O Si O Si O O Si Si O Si O Si O O O O Si O O O O Si Si O O O Si O O O O O Si O O O O Si O O O O Si O O Si Si Si O O O Si O O Si O O O O O O Si Si O O O O O Si Si Si Si O Hf O O Hf O O O Hf Hf O O O Hf O Hf O Hf O O Hf O O O O Hf O O O O O Hf Hf O O Hf Hf O O Hf Hf O Hf O O Hf O O O O O O O O Hf O Hf O Hf O O O O O O Hf O O O Hf Hf Hf O O Ta Dy O O O O O O O Ta Ta Ta O O O O O O Dy O O O Ta Ta", "tags": "00111000011111000101011110011001010101110110101111110011011000000000001111222222211212111121222212111111212122222222212111122221112212121111211111111111111111111111111111", "positions_angstrom": [[10.264, 2.8, 5.639], [2.263, 7.018, 7.183], [4.202, 5.821, 12.913], [8.314, 1.732, 11.336], [4.071, 7.319, 10.799], [3.798, 2.827, 8.428], [10.419, 5.594, 7.678], [8.931, 3.667, 6.147], [3.517, 6.931, 6.18], [4.784, 7.227, 12.244], [5.047, 1.691, 10.264], [3.787, 2.662, 10.038], [7.491, 5.035, 12.548], [5.332, 9.796, 11.064], [2.628, 7.058, 8.764], [5.298, 7.05, 8.004], [6.586, 6.3, 8.596], [9.81, 7.21, 16.655], [7.691, 7.498, 8.661], [8.762, 6.652, 10.876], [1.378, 5.684, 7.0], [10.159, 1.514, 13.526], [4.539, 9.996, 12.454], [9.196, 2.51, 10.178], [0.753, 0.122, 11.117], [4.754, 1.205, 6.487], [3.985, 2.627, 6.824], [7.41, 0.726, 10.439], [10.205, 0.647, 14.894], [5.816, 10.239, 8.457], [1.142, 0.468, 6.269], [4.244, 8.51, 13.063], [9.658, 3.0, 8.709], [3.152, 0.245, 12.244], [2.437, 2.69, 6.275], [1.173, 1.747, 12.99], [10.167, 6.987, 8.455], [7.32, 6.115, 11.42], [3.924, 3.934, 11.06], [4.895, 3.575, 16.855], [7.506, 3.908, 5.361], [1.488, 8.232, 10.732], [5.915, 0.355, 9.98], [3.308, 9.922, 7.579], [9.665, 3.089, 13.8], [5.055, 7.336, 6.417], [0.583, 9.418, 10.107], [9.051, 7.515, 9.524], [6.495, 5.649, 10.081], [7.59, 2.716, 12.375], [9.535, 8.968, 10.005], [3.067, 4.861, 12.098], [1.452, 8.335, 6.675], [1.031, 9.946, 8.675], [2.54, 7.085, 10.347], [2.374, 2.033, 10.524], [5.306, 8.948, 6.193], [2.076, 5.75, 11.165], [6.38, 7.263, 12.106], [5.923, 6.235, 5.551], [10.247, 4.506, 8.861], [1.723, 9.815, 7.254], [6.281, 4.722, 6.122], [6.855, 5.044, 7.612], [4.933, 3.802, 6.194], [8.547, 2.899, 7.53], [9.44, 5.187, 6.457], [0.447, 2.175, 8.124], [0.943, 2.064, 6.554], [4.836, 10.209, 7.151], [1.887, 1.062, 11.714], [8.068, 3.874, 13.563], [9.425, 0.008, 18.814], [0.664, 9.162, 19.418], [0.662, 6.375, 24.575], [0.656, 8.816, 24.637], [9.411, 2.428, 24.214], [2.407, 6.424, 22.617], [4.157, 6.374, 24.574], [2.408, 1.176, 22.633], [2.407, 7.67, 24.206], [4.236, 3.956, 18.794], [6.322, 10.324, 18.883], [9.408, 9.149, 22.824], [5.764, 8.478, 15.338], [5.91, 2.428, 24.214], [4.608, 0.006, 20.941], [1.229, 7.549, 16.587], [0.822, 9.534, 17.132], [2.294, 6.275, 20.35], [5.905, 6.428, 22.616], [9.456, 5.201, 18.987], [0.66, 5.011, 23.099], [2.408, 3.894, 22.817], [7.659, 8.817, 24.639], [0.659, 3.573, 24.633], [0.807, 7.736, 20.829], [9.408, 7.672, 24.207], [7.69, 0.06, 20.95], [6.008, 4.333, 19.713], [1.155, 6.422, 14.88], [9.162, 8.121, 19.449], [4.843, 6.201, 18.45], [9.648, 6.475, 20.562], [4.158, 10.263, 23.115], [0.43, 0.008, 20.918], [9.411, 6.424, 22.62], [0.566, 3.743, 18.01], [7.66, 10.264, 23.117], [5.91, 3.899, 22.82], [7.66, 1.131, 24.592], [2.409, 2.426, 24.215], [0.658, 10.263, 23.116], [9.412, 3.894, 22.815], [7.662, 5.011, 23.096], [0.662, 1.129, 24.591], [4.156, 8.815, 24.635], [9.322, 1.192, 20.561], [4.16, 1.129, 24.59], [0.798, 1.744, 17.531], [3.959, 5.055, 20.858], [10.027, 4.566, 16.56], [8.617, 1.958, 16.655], [5.91, 9.153, 22.827], [7.662, 3.573, 24.63], [5.909, 1.18, 22.633], [5.908, 7.671, 24.206], [3.937, 7.561, 20.581], [8.38, 5.916, 16.331], [6.42, 8.033, 19.809], [4.158, 5.01, 23.098], [2.407, 9.149, 22.824], [7.537, 4.428, 17.495], [9.409, 1.175, 22.634], [8.329, 9.735, 16.783], [7.657, 6.376, 24.57], [2.574, 9.783, 19.209], [4.544, 9.139, 19.549], [0.672, 5.192, 20.989], [4.56, 9.078, 17.47], [4.158, 3.572, 24.631], [6.082, 1.298, 20.349], [0.541, 4.606, 14.765], [5.673, 6.27, 20.451], [5.986, 1.036, 16.338], [1.913, 3.947, 16.119], [5.076, 10.192, 15.428], [2.756, 0.724, 17.637], [7.094, 3.376, 14.845], [7.758, 5.497, 20.862], [2.333, 4.255, 13.405], [7.716, 2.648, 20.912], [8.867, 5.215, 14.495], [7.204, 7.486, 17.436], [9.226, 0.864, 12.388], [7.724, 9.022, 18.527], [5.191, 7.216, 16.786], [9.754, 0.491, 16.769], [1.554, 7.186, 18.519], [5.364, 0.253, 13.628], [4.178, 2.018, 19.106], [2.254, 4.51, 18.87], [6.938, 2.334, 18.601], [3.388, 6.803, 16.204], [3.774, 4.879, 15.225], [9.698, 2.807, 19.345], [5.918, 5.864, 15.725], [3.297, 0.082, 15.641], [6.775, 2.764, 16.64], [7.956, 3.928, 19.452]]}, "structure_after_r2SCAN": {"cell_angstrom": [10.5, 10.5, 30.0], "elements": "O Si O Si O O Si Si O Si O Si O O O O Si O O O O Si Si O O O Si O O O O O Si O O O O Si O O O O Si O O Si Si Si O O O Si O O Si O O O O O O Si Si O O O O O Si Si Si Si O Hf O O Hf O O O Hf Hf O O O Hf O Hf O Hf O O Hf O O O O Hf O O O O O Hf Hf O O Hf Hf O O Hf Hf O Hf O O Hf O O O O O O O O Hf O Hf O Hf O O O O O O Hf O O O Hf Hf Hf O O Ta Dy O O O O O O O Ta Ta Ta O O O O O O Dy O O O Ta Ta", "tags": "00111000011111000101011110011001010101110110101111110011011000000000001111222222211212111121222212111111212122222222212111122221112212121111211111111111111111111111111111", "positions_angstrom": [[10.264, 2.8, 5.639], [2.263, 7.018, 7.183], [4.264, 5.834, 12.85], [8.341, 1.701, 11.288], [4.073, 7.347, 10.778], [3.798, 2.827, 8.428], [10.419, 5.594, 7.678], [8.931, 3.667, 6.147], [3.517, 6.931, 6.18], [4.804, 7.266, 12.215], [5.109, 1.696, 10.245], [3.856, 2.664, 10.022], [7.47, 5.057, 12.541], [5.337, 9.784, 11.038], [2.628, 7.058, 8.764], [5.298, 7.05, 8.004], [6.586, 6.3, 8.596], [10.12, 7.126, 16.442], [7.691, 7.498, 8.661], [8.772, 6.658, 10.868], [1.378, 5.684, 7.0], [10.214, 1.485, 13.419], [4.611, 10.016, 12.464], [9.234, 2.478, 10.156], [0.874, 0.079, 11.131], [4.754, 1.205, 6.487], [3.985, 2.627, 6.824], [7.443, 0.689, 10.402], [10.345, 0.564, 14.732], [5.816, 10.239, 8.457], [1.142, 0.468, 6.269], [4.231, 8.531, 13.04], [9.658, 3.0, 8.709], [3.262, 0.341, 12.293], [2.437, 2.69, 6.275], [1.216, 1.8, 12.907], [10.167, 6.987, 8.455], [7.325, 6.137, 11.414], [4.043, 3.967, 10.97], [5.064, 3.534, 16.714], [7.506, 3.908, 5.361], [1.458, 8.175, 10.727], [5.938, 0.341, 9.973], [3.308, 9.922, 7.579], [9.73, 3.048, 13.698], [5.055, 7.336, 6.417], [0.603, 9.402, 10.112], [9.056, 7.527, 9.522], [6.5, 5.654, 10.078], [7.66, 2.741, 12.287], [9.546, 8.981, 10.003], [3.175, 4.844, 12.027], [1.452, 8.335, 6.675], [1.031, 9.946, 8.675], [2.548, 7.07, 10.344], [2.445, 2.045, 10.507], [5.306, 8.948, 6.193], [2.127, 5.713, 11.141], [6.398, 7.313, 12.062], [5.923, 6.235, 5.551], [10.247, 4.506, 8.861], [1.723, 9.815, 7.254], [6.281, 4.722, 6.122], [6.855, 5.044, 7.612], [4.933, 3.802, 6.194], [8.547, 2.899, 7.53], [9.44, 5.187, 6.457], [0.447, 2.175, 8.124], [0.943, 2.064, 6.554], [4.836, 10.209, 7.151], [1.98, 1.071, 11.698], [8.176, 3.889, 13.469], [9.59, -0.002, 18.619], [0.918, 9.171, 19.181], [0.926, 6.369, 24.351], [0.92, 8.81, 24.413], [9.675, 2.422, 23.99], [2.671, 6.418, 22.392], [4.421, 6.368, 24.35], [2.672, 1.17, 22.408], [2.671, 7.664, 23.982], [4.472, 3.956, 18.664], [6.56, 10.316, 18.713], [9.672, 9.143, 22.6], [6.009, 8.368, 15.097], [6.174, 2.422, 23.99], [4.837, -0.014, 20.732], [1.52, 7.558, 16.371], [0.973, 9.507, 16.948], [2.554, 6.282, 20.125], [6.169, 6.422, 22.392], [9.702, 5.211, 18.746], [0.924, 5.005, 22.874], [2.672, 3.888, 22.593], [7.923, 8.811, 24.415], [0.923, 3.567, 24.409], [1.076, 7.746, 20.584], [9.672, 7.666, 23.983], [7.948, 0.04, 20.748], [6.247, 4.305, 19.583], [1.452, 6.281, 14.731], [9.434, 8.111, 19.213], [5.1, 6.137, 18.254], [9.915, 6.474, 20.337], [4.422, 10.257, 22.891], [0.696, 0.018, 20.669], [9.675, 6.418, 22.396], [0.792, 3.738, 17.83], [7.924, 10.258, 22.893], [6.174, 3.893, 22.595], [7.924, 1.125, 24.368], [2.673, 2.42, 23.991], [0.922, 10.257, 22.891], [9.676, 3.888, 22.591], [7.926, 5.005, 22.872], [0.926, 1.123, 24.367], [4.42, 8.809, 24.411], [9.561, 1.188, 20.355], [4.424, 1.123, 24.366], [0.96, 1.714, 17.376], [4.201, 5.054, 20.651], [10.206, 4.446, 16.364], [8.771, 1.904, 16.47], [6.174, 9.147, 22.603], [7.926, 3.567, 24.405], [6.173, 1.174, 22.408], [6.172, 7.665, 23.982], [4.202, 7.563, 20.348], [8.665, 5.867, 16.195], [6.677, 8.008, 19.588], [4.422, 5.004, 22.874], [2.671, 9.143, 22.6], [7.739, 4.398, 17.347], [9.673, 1.169, 22.41], [8.502, 9.675, 16.59], [7.921, 6.37, 24.346], [2.845, 9.807, 18.894], [4.774, 9.148, 19.32], [0.925, 5.198, 20.759], [4.944, 9.02, 17.248], [4.422, 3.566, 24.407], [6.322, 1.286, 20.171], [0.738, 4.51, 14.598], [5.926, 6.264, 20.24], [6.142, 1.006, 16.224], [2.092, 3.838, 15.997], [5.285, 10.069, 15.398], [2.975, 0.885, 17.456], [7.243, 3.376, 14.746], [8.033, 5.493, 20.64], [2.505, 4.135, 13.301], [7.965, 2.627, 20.731], [9.069, 5.219, 14.315], [7.467, 7.393, 17.242], [9.264, 0.818, 12.306], [7.954, 8.995, 18.347], [5.493, 7.126, 16.564], [9.922, 0.453, 16.608], [1.828, 7.187, 18.289], [5.53, 0.205, 13.585], [4.413, 2.011, 18.946], [2.497, 4.51, 18.673], [7.164, 2.313, 18.45], [3.626, 6.798, 16.06], [3.922, 4.842, 15.107], [9.922, 2.816, 19.158], [6.072, 5.746, 15.494], [3.497, -0.022, 15.566], [6.935, 2.725, 16.509], [8.196, 3.924, 19.272]]}, "notes_on_the_results": {"known_limit": "Where our DFT code holds a lanthanide's 4f shell in the core, it uses pslibrary's PAW files with an added f projector. That projector was set by agreement with VASP, so a repeat in VASP isn't wholly independent. "}, "run_times": ["melt and quench of 2 cells with the learned potential PET-MAD, 64 runs (170 atoms): 2,599 to 6,915 s each on 4 vCPUs (AMD EPYC, Intel Xeon).", "r²SCAN relaxation in our DFT code, 128 runs (170 atoms): 125 to 1,267 s each on 16 vCPUs (AMD EPYC, Intel Xeon).", "HSE06 single point in our DFT code, 4 runs (170 atoms): 543 to 1,200 s each on 16 vCPUs (AMD EPYC, Intel Xeon)."]}